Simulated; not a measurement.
{"formula": "Ga2Se3", "space_group": "Cc", "property": "effective masses", "method": {"name": "r²SCAN without spin–orbit coupling or phonons, as the bare bands' conductivity masses, averaged over each edge's carriers at 300 K", "program": "Our DFT code and BoltzTraP2 26.3.1", "known_error": "In our tests against HSE06 with spin–orbit coupling, r²SCAN's mean masses were 8% off for the electrons of 12 semiconductors and 13% off for the holes of nine, which were mostly too light."}, "notes": ["A carrier's mass is the harmonic mean over directions.", "The distance to the next band is the least at one k-point, among the states within 0.1 eV of the edge.", "The remaining notes are on the crystal's structure and ground state.", "The gap in r²SCAN is typically 20 to 30% too narrow, by our tests."], "caution": "The crystal's structure or ground state is in some doubt; see the notes after the results.", "values": {"electron_mass_mₑ": 0.2, "electron_masses_by_direction_mₑ": {"at 13° from the normal to the ab plane": 0.17, "at 13° from a": 0.21, "along b": 0.23}, "electron_density_of_states_mass_mₑ": 0.19, "effective_density_of_conduction_states_at_300_K_per_cm3": 2e+18, "conduction_bottom_at": "Γ", "distance_to_the_next_conduction_band_eV": 0.51, "hole_mass_mₑ": 0.75, "hole_masses_by_direction_mₑ": {"at 9° from c": 0.3, "along b": 2.0, "at 9° from the normal to the bc plane": 4.7}, "hole_density_of_states_mass_mₑ": 1.4, "effective_density_of_valence_states_at_300_K_per_cm3": 4.1e+19, "valence_top_at": "Γ", "distance_to_the_next_valence_band_eV": 0.15}, "structure": {"cell": {"a": 6.727, "b": 11.827, "c": 6.695, "beta": 108.64}, "sites": [["Ga", "4a", 0, 0.0852, 0], ["Ga", "4a", 0.0321, 0.2512, 0.5035], ["Se", "4a", 0.1341, 0.4146, 0.3634], ["Se", "4a", 0.145, 0.2566, 0.8899], ["Se", "4a", 0.1619, 0.0781, 0.3851]], "relaxed_in": "r²SCAN", "starting_structure": "a measured one from the Crystallography Open Database"}, "ground_state": {"method": "r²SCAN", "program": "our DFT code", "energy_above_hull_meV_per_atom": 0, "magnetic_order": "none"}, "notes_on_the_results": {"notes": ["The remaining notes are on the crystal's structure and ground state.", "Only estimates put some other structures of this formula higher, so one may still be lower. They rest partly on a stored DFT result in VASP's r²SCAN, shifted by a fit to the scale of our DFT code's r²SCAN, and partly on a structure that a learned potential relaxed, and DFT didn't."]}, "run_times": {"this_property": ["Our DFT code, r²SCAN single point with band energies (10 atoms, 36 k-points, bands at 68 k-points): 29 s on 4 vCPUs (AMD EPYC).", "Our DFT code, r²SCAN single point with band energies, 4 runs (10 atoms, 36 k-points): from 35 s (bands at 264 k-points) to 55 s (bands at 286 k-points) on 16 vCPUs, summing to 3.0 min.", "BoltzTraP2, band interpolation and Boltzmann transport (10 atoms, 3 bands, 586 irreducible k-points): 7 s on 4 vCPUs (AMD EPYC).", "Together these used 51 vCPU-minutes."]}}